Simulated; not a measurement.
{"formula": "GdNiP", "space_group": "P6_3/mmc", "property": "optical response and colour of a metal", "method": {"name": "r²SCAN", "program": "dft", "known_error": "In our tests on 21 metals, its reflectance near 633 nm missed the measured one by 4 percentage points in the median, but by 19 to 28 in copper, TiN and AuAl₂, and in an earlier test by 38 in VN."}, "notes": ["The spectrum is that of independent particles, without local fields or spin–orbit coupling. The free electrons' damping isn't calculated, but taken as 0.1 eV. The transitions between bands are smeared by 0.1 eV, and their lifetimes, which would smooth peaks and dips, are left out.", "A reflectance is a flat surface's at normal incidence, and the colour is that of its mirror reflection in daylight. They and ε are means over polarisations. The film is free-standing and has that mean ε, and the sunlight is AM1.5G. The sphere is far smaller than the wavelength, and a value for a range is a mean over photon energy.", "These are the figures of the magnetic order that is given, and can change much with that order. The plasma energy and colour can be far off if the moments are false. r²SCAN misplaces the f levels of Gd, so the transitions from or to them are unreliable.", "The lowest plasmon is taken as the first energy at which ε₁ rises through zero with an ε₂ under 2, or under 5 if that zero is sharp. The strongest peak of energy loss can lie far higher. Over 8 eV ε₁ often grazes zero, so the plasmon can be many eV wide, and another zero could have counted. Its energy hasn't been tested against measurement.", "The remaining notes are on the crystal's structure and ground state.", "r²SCAN can choose the wrong magnetic order in a metal."], "structure": {"cell": {"a": 3.887, "c": 15.821}, "sites": [["Gd", "2a", 0, 0, 0], ["Gd", "2b", 0, 0, 0.25], ["Ni", "4f", "1/3", "2/3", 0.1259], ["P", "4f", "1/3", "2/3", 0.624]], "relaxed_in": "r²SCAN", "starting_structure": "a calculated one from the Open Quantum Materials Database"}, "values": {"unscreened_plasma_energy_of_free_electrons_eV": 3.37, "least_unscreened_plasma_energy_over_polarisations_eV": 2.16, "polarisation_of_plasmon_and_onset": "across c", "lowest_plasmon_eV": 16.7, "interband_onset_eV": null, "reflectance_percent": {"450 nm": 36, "550 nm": 37, "633 nm": 42, "650 nm": 43}, "permittivity_at_633_nm": {"ε1": 2.6, "ε2": 11}, "interband_ε2": {"0.5 eV": 26, "0.75 eV": 11, "1 eV": 11, "1.25 eV": 17, "1.5 eV": 17, "2 eV": 11, "3 eV": 7.9, "5 eV": 8.4}, "colour_CIELAB": {"L*": 68, "a*": 2, "b*": 3, "C*": 4}, "sunlight_absorbed_by_an_opaque_piece_percent": 55, "daylight_through_a_10_nm_film_percent": 39, "width_of_hyperbolic_range_eV": 0.0, "absorption_of_a_small_sphere_in_water_um2_per_um3": {"400 to 700 nm": 19, "700 to 1350 nm": 6.8}, "mean_interband_ε2_from_800_to_2500_nm": 15}, "ground_state": {"method": "r²SCAN", "program": "dft", "energy_above_hull_meV_per_atom": 0, "magnetic_order": "ferromagnetic"}, "notes_on_the_results": {"notes": ["The free electrons' plasma energy is 3.37 eV (3.8 across c and 2.2 along c). The plasmon is given for light polarised across c, where the crystal conducts best. That polarisation's ε₁ first rises through zero at 0.98 eV, but with an ε₂ of 15 that is too damped to count as a plasmon. The lowest zero that is sharp, or has little loss, is the plasmon at 16.70 eV.", "Up to 8 eV, the mean ε₂ of the transitions between bands has local peaks of 18 at 1.4 eV and 9.3 at 4.5 eV. For light polarised across c, the ε₂ of the transitions between bands is already over 1 at 0.3 eV, the lowest energy that is looked at, so no onset is given. A clear window, in which it stays under 1 just above the plasmon, is looked for only where the plasmon lies under 5 eV.", "At 633 nm, by axis, ε is −0.21 + 9.9i across c and 8.3 + 13i along c.", "The absorption of a small sphere of it in water has no strong, clear peak between 0.5 and 5 eV, but rises to 42 μm² per μm³ by 5 eV. The sphere's plasmon needs ε₁ near −3.5 and a small ε₂.", "From 1.40 eV to 1.99 eV, ε₁ is negative for one polarisation and positive for another, and that is the widest of several such stretches. But to count as hyperbolic it has to be larger in size than ε₂ in both, and no such range is 0.05 eV wide. Within that stretch it comes nearest at 1.68 eV, where ε is −2.9 + 14i across c and 10 + 15i along c."]}, "run_times": {"this_property": ["r²SCAN single point with independent-particle optics (12 atoms, 676 k-points, 130 empty bands, spin-polarised): 83 min on 16 vCPUs (AMD EPYC)."]}}